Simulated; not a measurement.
{"formula": "NbW6Mo", "space_group": "P4/mmm", "property": "electric field gradients and quadrupole couplings", "method": {"name": "r²SCAN", "program": "dft", "known_error": "In our tests on 74 crystals, 83 quadrupole couplings of various elements lay typically 10% from the measured ones, and within 25% four times in five, though small ones can be far off."}, "notes": ["Spin–orbit coupling is left out, which can move the gradients at and beside W. In our tests it moved some heavy elements' by next to nothing, and Bi's in Bi₂Se₃ by over half."], "caution": "Some of these results are doubtful; see the notes after them.", "structure": {"cell": {"a": 4.495, "c": 6.371}, "sites": [["Nb", "1a", 0, 0, 0], ["W", "1b", 0, 0, 0.5], ["W", "1c", 0.5, 0.5, 0], ["W", "4i", 0, 0.5, 0.2525], ["Mo", "1d", 0.5, 0.5, 0.5]], "relaxed_in": "r²SCAN", "starting_structure": "a calculated one from the Open Quantum Materials Database"}, "values": {"sites": null}, "ground_state": {"method": "r²SCAN", "program": "dft", "energy_above_hull_meV_per_atom": 9, "magnetic_order": "none"}, "notes_on_the_results": {"notes": ["The gradients are for atoms at rest. Vzz is the tensor's principal value of largest size, in 10²¹ V/m², and η its asymmetry. C_Q is the size of eQVzz/h, for ⁹³Nb, which has spin 9/2 and Q = −320 mb (Stone, IAEA, INDC(NDS)-0833, 2021). A site's number counts its element's sites in the structure's order. None is given as a value, since a gradient at Nb didn't settle.", "The gradient at Nb didn't settle, since its Vzz of about +0.40 changes by 0.15 on a coarser mesh of k-points.", "Vzz at other sites: W1 −5.84, W2 +6.04, W3 −1.99, Mo −0.21.", "At another element's site that isn't called unsure, a coarser mesh of k-points may change the gradient by up to a quarter, or by 0.04 × 10²¹ V/m² where it is small."]}, "run_times": {"this_property": ["r²SCAN single point with electric field gradients (8 atoms, 2,916 k-points): 11 s on 16 vCPUs (AMD EPYC).", "r²SCAN single point with electric field gradients (8 atoms, 1,372 k-points): 26 s on 4 vCPUs (AMD EPYC).", "Together these used 4.7 vCPU-minutes."]}}